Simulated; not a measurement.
{"series": "Responses to fields and strains: ZnO with 8 Mg on cation sites, in a cell of 48 formula units, as a film", "what_changes": "the strain", "about": "These values are gathered from the members' own records, and the series may have further members that aren't given here. A pair of members is compared in the methods that have both. The methods disagree on it if two put it in opposite orders, each by more than any stated margin, and it's otherwise too close to tell if one is within that margin. Signs are counted likewise. A percentage is null where the mean size is within the margin. Agreement between methods doesn't show that they're right.", "quantities": [{"quantity": "the wurtzite phase's static permittivity along c", "methods_and_checks": ["DFT, for one domain at 0 K, from structures that the learned potential PET-MAD proposed. Each functional has its own relaxations. Against measurements, the static permittivity of stress-free cells in r²SCAN+rVV10 had errors of +12 to +18% (2 values) in ZnO and its alloys."], "members": [{"member": "-3%", "r²SCAN+rVV10": 8.17, "r²SCAN": 8.28, "PBEsol": 9.13, "LDA": 8.55}, {"member": "-2%", "r²SCAN+rVV10": 8.35, "r²SCAN": 8.46, "PBEsol": 9.32, "LDA": 8.73}, {"member": "-1%", "r²SCAN+rVV10": 8.56, "r²SCAN": 8.68, "PBEsol": 9.54, "LDA": 8.94}, {"member": "0%", "r²SCAN+rVV10": 8.8, "r²SCAN": 8.92, "PBEsol": 9.79, "LDA": 9.17}, {"member": "1%", "r²SCAN+rVV10": 9.09, "r²SCAN": 9.19, "PBEsol": 10.08, "LDA": 9.45}, {"member": "2%", "r²SCAN+rVV10": 9.45, "r²SCAN": 9.52, "PBEsol": 10.43, "LDA": 9.79}, {"member": "3%", "r²SCAN+rVV10": 9.93, "r²SCAN": 9.95, "PBEsol": 10.87, "LDA": 10.23}], "agreement": {"margin": 0.05, "all methods": {"on_each_member's_sign": {"agree": 7, "disagree": 0}, "on_each_pair's_order": {"agree": 21, "disagree": 0}}, "r²SCAN against r²SCAN+rVV10": {"on_each_member's_sign": {"agree": 7, "disagree": 0}, "on_each_pair's_order": {"agree": 21, "disagree": 0}, "mean_difference": 0.0929, "mean_absolute_difference_as_percent_of_the_mean_size": 1.0, "mean_absolute_difference_in_changes_between_members_as_percent_of_their_mean_size": 5.1}, "PBEsol against r²SCAN+rVV10": {"on_each_member's_sign": {"agree": 7, "disagree": 0}, "on_each_pair's_order": {"agree": 21, "disagree": 0}, "mean_difference": 0.973, "mean_absolute_difference_as_percent_of_the_mean_size": 10.9, "mean_absolute_difference_in_changes_between_members_as_percent_of_their_mean_size": 2.7}, "LDA against r²SCAN+rVV10": {"on_each_member's_sign": {"agree": 7, "disagree": 0}, "on_each_pair's_order": {"agree": 21, "disagree": 0}, "mean_difference": 0.359, "mean_absolute_difference_as_percent_of_the_mean_size": 4.0, "mean_absolute_difference_in_changes_between_members_as_percent_of_their_mean_size": 4.2}}}, {"quantity": "the wurtzite phase's e33, in C/m²", "methods_and_checks": ["DFT, for one domain at 0 K, from structures that the learned potential PET-MAD proposed. Each functional has its own relaxations. Against measurements, the constants e of stress-free cells in r²SCAN+rVV10 had errors of +9 to +43% (3 values) in ZnO and its alloys."], "members": [{"member": "-3%", "r²SCAN+rVV10": 1.01, "r²SCAN": 0.96, "PBEsol": 0.95, "LDA": 1.02}, {"member": "-2%", "r²SCAN+rVV10": 1.12, "r²SCAN": 1.06, "PBEsol": 1.05, "LDA": 1.12}, {"member": "-1%", "r²SCAN+rVV10": 1.24, "r²SCAN": 1.18, "PBEsol": 1.17, "LDA": 1.24}, {"member": "0%", "r²SCAN+rVV10": 1.37, "r²SCAN": 1.31, "PBEsol": 1.3, "LDA": 1.37}, {"member": "1%", "r²SCAN+rVV10": 1.54, "r²SCAN": 1.48, "PBEsol": 1.46, "LDA": 1.53}, {"member": "2%", "r²SCAN+rVV10": 1.74, "r²SCAN": 1.68, "PBEsol": 1.65, "LDA": 1.72}, {"member": "3%", "r²SCAN+rVV10": 2.01, "r²SCAN": 1.91, "PBEsol": 1.88, "LDA": 1.97}], "agreement": {"margin": 0.015, "all methods": {"on_each_member's_sign": {"agree": 7, "disagree": 0}, "on_each_pair's_order": {"agree": 21, "disagree": 0}}, "r²SCAN against r²SCAN+rVV10": {"on_each_member's_sign": {"agree": 7, "disagree": 0}, "on_each_pair's_order": {"agree": 21, "disagree": 0}, "mean_difference": -0.0643, "mean_absolute_difference_as_percent_of_the_mean_size": 4.5, "mean_absolute_difference_in_changes_between_members_as_percent_of_their_mean_size": 3.3}, "PBEsol against r²SCAN+rVV10": {"on_each_member's_sign": {"agree": 7, "disagree": 0}, "on_each_pair's_order": {"agree": 21, "disagree": 0}, "mean_difference": -0.0814, "mean_absolute_difference_as_percent_of_the_mean_size": 5.7, "mean_absolute_difference_in_changes_between_members_as_percent_of_their_mean_size": 5.7}, "LDA against r²SCAN+rVV10": {"on_each_member's_sign": {"agree": 7, "disagree": 0}, "on_each_pair's_order": {"agree": 21, "disagree": 0}, "mean_difference": -0.00857, "mean_absolute_difference_as_percent_of_the_mean_size": 0.8, "mean_absolute_difference_in_changes_between_members_as_percent_of_their_mean_size": 4.4}}}, {"quantity": "the wurtzite phase's d33 with its plane clamped, in pm/V", "methods_and_checks": ["DFT, for one domain at 0 K, from structures that the learned potential PET-MAD proposed. Each functional has its own relaxations. Against measurements, the constants d of stress-free cells in r²SCAN+rVV10 had errors of +71 to +122% (2 values) in ZnO and its alloys."], "members": [{"member": "-3%", "r²SCAN+rVV10": 3.62, "r²SCAN": 3.49, "PBEsol": 3.56, "LDA": 3.48}, {"member": "-2%", "r²SCAN+rVV10": 4.37, "r²SCAN": 4.21, "PBEsol": 4.29, "LDA": 4.17}, {"member": "-1%", "r²SCAN+rVV10": 5.31, "r²SCAN": 5.12, "PBEsol": 5.21, "LDA": 5.03}, {"member": "0%", "r²SCAN+rVV10": 6.53, "r²SCAN": 6.27, "PBEsol": 6.38, "LDA": 6.14}, {"member": "1%", "r²SCAN+rVV10": 8.18, "r²SCAN": 7.87, "PBEsol": 7.94, "LDA": 7.61}, {"member": "2%", "r²SCAN+rVV10": 10.57, "r²SCAN": 10.16, "PBEsol": 10.13, "LDA": 9.7}, {"member": "3%", "r²SCAN+rVV10": 14.45, "r²SCAN": 13.43, "PBEsol": 13.49, "LDA": 12.98}], "agreement": {"margin": 0.05, "all methods": {"on_each_member's_sign": {"agree": 7, "disagree": 0}, "on_each_pair's_order": {"agree": 21, "disagree": 0}}, "r²SCAN against r²SCAN+rVV10": {"on_each_member's_sign": {"agree": 7, "disagree": 0}, "on_each_pair's_order": {"agree": 21, "disagree": 0}, "mean_difference": -0.354, "mean_absolute_difference_as_percent_of_the_mean_size": 4.7, "mean_absolute_difference_in_changes_between_members_as_percent_of_their_mean_size": 6.9}, "PBEsol against r²SCAN+rVV10": {"on_each_member's_sign": {"agree": 7, "disagree": 0}, "on_each_pair's_order": {"agree": 21, "disagree": 0}, "mean_difference": -0.29, "mean_absolute_difference_as_percent_of_the_mean_size": 3.8, "mean_absolute_difference_in_changes_between_members_as_percent_of_their_mean_size": 7.5}, "LDA against r²SCAN+rVV10": {"on_each_member's_sign": {"agree": 7, "disagree": 0}, "on_each_pair's_order": {"agree": 21, "disagree": 0}, "mean_difference": -0.56, "mean_absolute_difference_as_percent_of_the_mean_size": 7.4, "mean_absolute_difference_in_changes_between_members_as_percent_of_their_mean_size": 11.8}}}, {"quantity": "the wurtzite phase's thickness coupling kt², in %", "methods_and_checks": ["DFT, for one domain at 0 K, from structures that the learned potential PET-MAD proposed. Each functional has its own relaxations. This quantity wasn't checked against measurements in ZnO."], "members": [{"member": "-3%", "r²SCAN+rVV10": 4.8, "r²SCAN": 4.4, "PBEsol": 4.0, "LDA": 4.5}, {"member": "-2%", "r²SCAN+rVV10": 6.2, "r²SCAN": 5.6, "PBEsol": 5.2, "LDA": 5.7}, {"member": "-1%", "r²SCAN+rVV10": 8.0, "r²SCAN": 7.3, "PBEsol": 6.7, "LDA": 7.3}, {"member": "0%", "r²SCAN+rVV10": 10.3, "r²SCAN": 9.5, "PBEsol": 8.7, "LDA": 9.4}, {"member": "1%", "r²SCAN+rVV10": 13.5, "r²SCAN": 12.5, "PBEsol": 11.5, "LDA": 12.2}, {"member": "2%", "r²SCAN+rVV10": 18.1, "r²SCAN": 16.9, "PBEsol": 15.3, "LDA": 16.1}, {"member": "3%", "r²SCAN+rVV10": 24.8, "r²SCAN": 22.5, "PBEsol": 20.9, "LDA": 22.0}], "agreement": {"margin": 0.15, "all methods": {"on_each_member's_sign": {"agree": 7, "disagree": 0}, "on_each_pair's_order": {"agree": 21, "disagree": 0}}, "r²SCAN against r²SCAN+rVV10": {"on_each_member's_sign": {"agree": 7, "disagree": 0}, "on_each_pair's_order": {"agree": 21, "disagree": 0}, "mean_difference": -1.0, "mean_absolute_difference_as_percent_of_the_mean_size": 8.2, "mean_absolute_difference_in_changes_between_members_as_percent_of_their_mean_size": 8.1}, "PBEsol against r²SCAN+rVV10": {"on_each_member's_sign": {"agree": 7, "disagree": 0}, "on_each_pair's_order": {"agree": 21, "disagree": 0}, "mean_difference": -1.91, "mean_absolute_difference_as_percent_of_the_mean_size": 15.6, "mean_absolute_difference_in_changes_between_members_as_percent_of_their_mean_size": 15.2}, "LDA against r²SCAN+rVV10": {"on_each_member's_sign": {"agree": 7, "disagree": 0}, "on_each_pair's_order": {"agree": 21, "disagree": 0}, "mean_difference": -1.21, "mean_absolute_difference_as_percent_of_the_mean_size": 9.9, "mean_absolute_difference_in_changes_between_members_as_percent_of_their_mean_size": 12.4}}}, {"quantity": "the wurtzite phase's C33, in GPa", "methods_and_checks": ["DFT, for one domain at 0 K, from structures that the learned potential PET-MAD proposed. Each functional has its own relaxations. Against measurements, the stiffness of stress-free cells in r²SCAN+rVV10 had errors of −19 to +14% (5 values) in ZnO and its alloys."], "members": [{"member": "-3%", "r²SCAN+rVV10": 279.0, "r²SCAN": 275.0, "PBEsol": 267.0, "LDA": 293.0}, {"member": "-2%", "r²SCAN+rVV10": 255.0, "r²SCAN": 253.0, "PBEsol": 245.0, "LDA": 269.0}, {"member": "-1%", "r²SCAN+rVV10": 233.0, "r²SCAN": 231.0, "PBEsol": 224.0, "LDA": 246.0}, {"member": "0%", "r²SCAN+rVV10": 211.0, "r²SCAN": 210.0, "PBEsol": 204.0, "LDA": 223.0}, {"member": "1%", "r²SCAN+rVV10": 188.0, "r²SCAN": 188.0, "PBEsol": 183.0, "LDA": 201.0}, {"member": "2%", "r²SCAN+rVV10": 165.0, "r²SCAN": 166.0, "PBEsol": 162.0, "LDA": 177.0}, {"member": "3%", "r²SCAN+rVV10": 139.0, "r²SCAN": 142.0, "PBEsol": 140.0, "LDA": 152.0}], "agreement": {"margin": 1.5, "all methods": {"on_each_member's_sign": {"agree": 7, "disagree": 0}, "on_each_pair's_order": {"agree": 21, "disagree": 0}}, "r²SCAN against r²SCAN+rVV10": {"on_each_member's_sign": {"agree": 7, "disagree": 0}, "on_each_pair's_order": {"agree": 21, "disagree": 0}, "mean_difference": -0.714, "mean_absolute_difference_as_percent_of_the_mean_size": 0.9, "mean_absolute_difference_in_changes_between_members_as_percent_of_their_mean_size": 4.5}, "PBEsol against r²SCAN+rVV10": {"on_each_member's_sign": {"agree": 7, "disagree": 0}, "on_each_pair's_order": {"agree": 21, "disagree": 0}, "mean_difference": -6.43, "mean_absolute_difference_as_percent_of_the_mean_size": 3.2, "mean_absolute_difference_in_changes_between_members_as_percent_of_their_mean_size": 8.8}, "LDA against r²SCAN+rVV10": {"on_each_member's_sign": {"agree": 7, "disagree": 0}, "on_each_pair's_order": {"agree": 21, "disagree": 0}, "mean_difference": 13.0, "mean_absolute_difference_as_percent_of_the_mean_size": 6.2, "mean_absolute_difference_in_changes_between_members_as_percent_of_their_mean_size": 1.6}}}]}